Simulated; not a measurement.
{"formula": "Li2SnF6", "space_group": "P4_2/mnm", "property": "Seebeck coefficient against doping and temperature", "of": {"carriers": "holes"}, "method": {"name": "Boltzmann equation at a constant relaxation time, on r²SCAN's bands with spin–orbit coupling", "program": "The DFT code and BoltzTraP2 26.3.1", "known_error": "In our only tests with gaps over 1 eV in r²SCAN, on three oxides and TiCoSb, whose gaps reach 2.2 eV, it fell short of all 14 measured coefficients, typically by a third. Our checks add no k-points between the lines that a note describes, so a value can occasionally be off by several times what they show, above all where many bands cross near an edge, as in a supercell."}, "notes": ["Each mass is that of one parabolic band with as many holes and the same conductivity or Seebeck coefficient.", "The values without an axis are for grains of all orientations side by side.", "While one sign of carrier conducts, the coefficient depends on how the relaxation time changes with energy, and not on its length. The second set of values has scattering in proportion to the density of states, which in doped crystals missed measurements by more, nearly always falling short, and sometimes had the wrong sign.", "Doping only moves the Fermi level in the static crystal's bands, which is crude at 10²¹ per cm³. Phonon drag and polarons are left out, and whether the crystal can be so doped or so heated isn't calculated.", "The remaining notes are on the crystal's structure and ground state.", "The gap of a halide in r²SCAN is typically 25 to 35% too narrow, by our tests."], "caution": "Some of these results are doubtful; see the notes after them.", "structure": {"cell": {"a": 4.695, "c": 9.132}, "sites": [["Li", "4e", 0, 0, 0.3387], ["Sn", "2a", 0, 0, 0], ["F", "4f", 0.2982, 0.2982, 0], ["F", "8j", 0.3021, 0.3021, 0.3387]], "relaxed_in": "r²SCAN", "starting_structure": "a calculated one from the Materials Cloud three-dimensional crystals database, as copied in the data set Massive Atomic Diversity"}, "values": {"net_doping_per_cm3": [1e+18, 1e+19, 1e+20, 1e+21], "seebeck_coefficient_microvolt_per_K": {"300 K": [647, 450, 256, 96], "600 K": [748, 550, 353, 171], "900 K": [810, 612, 414, 224]}, "seebeck_coefficient_with_scattering_by_density_of_states_microvolt_per_K": {"300 K": [590, 392, 199, 39], "600 K": [678, 480, 283, 99], "900 K": [739, 540, 343, 151]}, "seebeck_coefficient_by_axis_microvolt_per_K": {"a": {"300 K": [648, 450, 257, 98], "600 K": [749, 550, 354, 171], "900 K": [810, 611, 414, 223]}, "c": {"300 K": [645, 447, 254, null], "600 K": [746, 548, 351, 170], "900 K": [811, 613, 416, 226]}}, "conductivity_over_relaxation_time_1e18_per_ohm_m_s": {"300 K": [0.0074, 0.074, 0.73, 5.9], "600 K": [0.0054, 0.054, 0.53, 4.6], "900 K": [0.0037, 0.037, 0.36, 3.3]}, "conductivity_over_relaxation_time_by_axis_1e18_per_ohm_m_s": {"a": {"300 K": [0.008, 0.079, 0.78, 6.4], "600 K": [0.0058, 0.058, 0.57, 5.0], "900 K": [0.004, 0.04, 0.39, 3.5]}, "c": {"300 K": [0.0064, 0.064, 0.63, null], "600 K": [0.0046, 0.046, 0.45, 3.8], "900 K": [0.0031, 0.031, 0.31, 2.8]}}, "fermi_level_below_the_valence_band_top_eV": {"300 K": [-0.13, -0.07, -0.01, 0.09], "600 K": [-0.33, -0.21, -0.09, 0.05], "900 K": [-0.56, -0.38, -0.2, -0.01]}, "conductivity_mass_in_electron_masses": {"300 K": [3.8, 3.8, 3.9, 4.7], "600 K": [5.2, 5.2, 5.3, 6.1], "900 K": [7.6, 7.7, 7.7, 8.6]}, "seebeck_mass_in_electron_masses": {"300 K": [3.3, 3.3, 3.3, 3.4], "600 K": [3.6, 3.6, 3.6, 3.7], "900 K": [3.9, 3.9, 3.9, 3.9]}, "highest_power_factor_over_relaxation_time_1e10_W_per_m_K2_s": {"300 K": 6.2, "600 K": 13, "900 K": 16}, "doping_at_that_power_factor_per_cm3": {"300 K": 4e+20, "600 K": 1e+21, "900 K": 1e+21}, "seebeck_coefficient_at_that_power_factor_microvolt_per_K": {"300 K": 149, "600 K": 171, "900 K": 224}, "gap_of_these_bands_eV": 6.22}, "ground_state": {"method": "r²SCAN", "program": "dft", "energy_above_hull_meV_per_atom": 10, "magnetic_order": "none"}, "notes_on_the_results": {"notes": ["The bands have a gap of 6.22 eV, against a gap of 6.22 eV without spin–orbit coupling.", "Within 0.3 eV of their top, the valence bands have maxima at Γ (one valley).", "The sums count the calculated bands' states within 1.2 eV of the band edges, with BoltzTraP2's limit on the Fermi function's argument (fd._FD_XMAX) set to 60. For the second set, our script finds the mean squared velocity at each energy in bins of 0.005 meV, on up to eight randomly shifted k-meshes.", "BoltzTraP2 interpolated the bands from 167 k-points that symmetry leaves distinct, and misses further points near the edges by about 1 meV. The crystal's lattice planes lie up to 9.1 Å apart, so each k-point near a band edge was put on a line of 12 across the zone, at right angles to those planes. As a check, the sums were repeated with lines of half as many, and with a Fourier series that is smoother from one line to the next, each time with other random shifts. That changes the given tables of Seebeck coefficients and conductivities by 5% or less, with a coefficient's size taken as at least 86 μV/K and at most 500. Any that it changes by over 5%, or doesn't give, is null, as is an axis's coefficient wherever its conductivity is. So is any mass or power factor that rests on one, or itself changes by over 10%, or whose best doping isn't settled.", "The highest power factor is sought among the dopings of 10¹⁷ to 10²¹ per cm³ that give the coefficient the carriers' own sign, and leave the Fermi level within 0.5 eV of the gap. At 600 and 900 K it is still rising at one of those limits.", "The remaining notes are on the crystal's structure and ground state.", "The crystal lies 10 meV per atom above another structure of this formula, one from the Materials Project in space group P-31m."]}, "run_times": {"this_property": ["r²SCAN+SOC single point with band energies, 3 runs (18 atoms, 75 k-points): from 8 s (bands at 3 k-points) to 21 s (bands at 43 k-points) on 16 vCPUs (Intel Xeon), summing to 41 s.", "r²SCAN+SOC single point with band energies (18 atoms, 75 k-points, bands at 117 k-points): 54 s on 16 vCPUs (Intel Xeon).", "BoltzTraP2, band interpolation and Boltzmann transport, 3 runs (18 atoms, 22 bands): from 24 s to 24 s (both of those: 167 irreducible k-points) on 4 vCPUs (AMD EPYC), summing to 72 s.", "BoltzTraP2, band interpolation and search for valleys (18 atoms, 22 bands, 56 irreducible k-points): 2 s on 4 vCPUs (AMD EPYC).", "Together these used 30 vCPU-minutes."]}}